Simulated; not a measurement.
{"fragment": "Al(CH3)2Cp", "formula": "AlC7H11", "abbreviations": {"Cp": "cyclopentadienyl, C5H5"}, "face": "Al₃Ti(110)", "about": "Part of a network of reactions for the thermal atomic layer deposition of Al3Ti on itself. The slab was cut from the crystal at rev-vdW-DF2's lattice (a = 3.833, c = 8.610 Å), and is 8.1 Å thick, with its lowest 57% of atoms held and Al outermost. In rev-vdW-DF2 it had the lowest surface energy of 23 endings of 9 low-index faces that aren't polar, each in its smallest cell, at chemical potentials midway between those of the film's equilibria with its two neighbouring solids. In rev-vdW-DF2's tests of this slab with Cl, CO and an adatom, a finer k-mesh than the energies' moved an energy of adsorption by up to 0.03 eV (1.9%), a wider cell (where the site was the same) by 0.007 eV (0.5%), and more held layers by 0.07 eV (4.5%), where the percentages are of those energies' mean size.", "method": "Plane-wave PAW DFT. rev-vdW-DF2 made the structures and vibrations, from starts that learned potentials proposed, and r²SCAN+rVV10, optB88-vdW and RPBE are single points on those structures. optB88-vdW is close kin to rev-vdW-DF2, so their agreement shows little, and RPBE has no dispersion, so it binds large fragments too weakly. A star marks what is adsorbed. Each fragment is alone in its cell on a clean face, where a film that grows is crowded and rough. Energies are electronic, with no zero-point energy unless they say so. The slab is Al66Ti18, with its lowest 48 atoms held, in a cell of 1.40 nm² by 25 Å, with a dipole correction. Its k-mesh is 2×2 shifted for structures and 3×3 shifted for energies, which are extrapolated from a Gaussian smearing of 0.2 eV. Each energy had a search for lower electronic states. rev-vdW-DF2's also tested for a magnet, and the other methods have spin only where it found one. Free molecules and solids were relaxed in rev-vdW-DF2 too, in cells and meshes of their own, and each method has one cutoff for them and the slab. Atoms count as bonded within 1.22 times the sum of their covalent radii plus 0.1 Å, and hollows of different stacking aren't told apart. Wavenumbers are with the slab held still, so by the reduced mass the stretch of a bond to one of its atoms is too low, by up to about half where that atom is much the lighter.", "search": "The learned potential PET-MAD relaxed 112 starts, which were made by docking it at random sites. It then tried 96 changes to the lowest. Another learned potential relaxed 144 more starts. DFT relaxed 5 of the proposed structures.", "known_errors": ["Against 9 binding energies of H, O and small molecules on Ru, Rh and Ir, derived from measurements, the mean absolute error was 0.33 eV (29% of the mean size) in rev-vdW-DF2, 0.49 (43%) in r²SCAN+rVV10, 0.33 (29%) in optB88-vdW and 0.29 (25%) in RPBE. In rev-vdW-DF2, all of them were too strong. RPBE's error is mostly that of NH₃ and two alkanes, which it binds too weakly or not at all. In rev-vdW-DF2, 7 differences between them of over 0.2 eV (0.61 on average) were 25% off, and 100% had the right sign. So rev-vdW-DF2 missed our pass mark (0.2 eV and 25%, with differences under 50% off and 85% right in sign). Trends between faces are barely tested. No measured case had a halogen, a precursor or a large ligand, or was on Mo or a compound.", "In all 26 whole reactions that were checked against tabulated enthalpies (of metal halides, carbonyls and RuO₄), all four methods put the way from the gaseous precursor to the film too far uphill, by a mean 1.6 to 1.9 eV a molecule (47% to 57% of the mean size). Their spread doesn't show this error, and how it's shared among the steps is unknown.", "A random 75 early fragments were searched again, about three times as hard and from another seed. In rev-vdW-DF2 that found a state over 0.1 eV lower (3% of a mean formation energy) in 6 of them, by at most 0.8 eV. The larger ones among them had had about 50 to 65 starts on PET-MAD, where later ones have 112."], "first_starts_that_became_something_else_on_PET-MAD": {"Al(CH3)(Cp)* + CH3*": 6, "Al(C6H6)(CH3)* + H2*": 2, "Al(CH3)2* + (Cp)*": 1, "Al(cyclo[CH(CH3)CHCHCHCH])(CH3)*": 1, "others": 1}, "outcome": "No minimum was found in which it stays whole. In rev-vdW-DF2 the lowest of its starts relaxed to Al(CH3)(Cp)* + CH3*.", "run_times": ["a search for a fragment's poses with the learned potential PET-MAD (103 atoms): 1,315 s on 16 vCPUs (AMD EPYC).", "relaxations with a learned potential, and not DFT (103 atoms): 39 s on one shared H100.", "rev-vdW-DF2 relaxation of a slab, 6 runs (84 to 103 atoms): 22 to 709 s each on 16 vCPUs (AMD EPYC, Intel Xeon).", "rev-vdW-DF2 single point on a slab, with a search for lower electronic states, 2 runs (84 atoms): 16 to 228 s each on 16 vCPUs (AMD EPYC).", "r²SCAN+rVV10 single point on a slab, with a search for lower electronic states (84 atoms): 87 s on 16 vCPUs (AMD EPYC).", "optB88-vdW single point on a slab, with a search for lower electronic states (84 atoms): 23 s on 16 vCPUs (AMD EPYC).", "RPBE single point on a slab, with a search for lower electronic states (84 atoms): 21 s on 16 vCPUs (AMD EPYC)."]}